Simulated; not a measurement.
{"formula": "SrLa2Mn2O7", "space_group": "I4mm", "property": "Bader charges", "method": {"name": "r²SCAN+U (U = 1.7 eV on Mn), with Bader's analysis of the density", "program": "our DFT code", "known_error": "In our tests on over 100 crystals, our DFT code's and VASP's mean charges of an element differed by 0.01 e in the median, and by about 0.3 e at most, in perchlorates, where our DFT code's match a calculation with all the electrons."}, "notes": ["Sites are numbered by element in the order of the structure's list, and are given only where an element's atoms differ by 0.05 e or more.", "A Bader charge is not an oxidation state: in a salt it's usually smaller, and in an alloy it also counts how the atoms share the space.", "Our own script averages the atoms' charges, and gives any maximum of the density on a bond between two like atoms of a non-metal or metalloid to those atoms.", "Electrons between the atoms, as in an electride, count as an atom's unless the density has a maximum there.", "The remaining notes are on the crystal's structure and ground state.", "r²SCAN+U can choose the wrong magnetic order, or give one to a crystal that really has none."], "caution": "The crystal's structure or ground state is in some doubt; see the notes after the results.", "values": {"mean_charges_e": {"Sr": 1.59, "La": 2.13, "Mn": 1.78, "O": -1.35}, "charges_of_unlike_sites_e": {"La1": 2.17, "La2": 2.09, "Mn1": 1.75, "Mn2": 1.81, "O1": -1.43, "O2": -1.3, "O3": -1.4, "O4": -1.33, "O5": -1.31}, "mean_basin_volumes_Å3": {"Sr": 16.2, "La": 18.0, "Mn": 7.3, "O": 12.6}}, "structure": {"cell": {"a": 3.89, "c": 20.442}, "sites": [["Sr", "2a", 0, 0, 0], ["La", "2a", 0, 0, 0.1788], ["La", "2a", 0, 0, 0.3656], ["Mn", "2a", 0, 0, 0.5843], ["Mn", "2a", 0, 0, 0.7801], ["O", "2a", 0, 0, 0.4773], ["O", "2a", 0, 0, 0.6861], ["O", "2a", 0, 0, 0.8797], ["O", "4b", 0, 0.5, 0.0909], ["O", "4b", 0, 0.5, 0.2803]], "relaxed_in": "r²SCAN+U (U = 1.7 eV on Mn)", "starting_structure": "a calculated one from the Alexandria database"}, "ground_state": {"method": "r²SCAN+U", "program": "our DFT code", "energy_above_hull_meV_per_atom": 13, "magnetic_order": "ferromagnetic", "kind_of_order_is_decided_in_this_method": false}, "notes_on_the_results": {"notes": ["The remaining notes are on the crystal's structure and ground state.", "Another structure of this formula, one built by analogy with a form of SrLa₂Al₂O₇, in space group I4/mmm, lies 8 meV per atom below the crystal.", "The magnetic order is undecided, since the lowest states are too close to rank with confidence.", "The Mn ions lie on a symmetry axis and, by a rough count from the net moment, may have their d level partly filled, and no run started from a Jahn–Teller distortion that alternates from ion to ion. So r²SCAN+U could have missed a gap that needs such a distortion, or an order of the orbitals or charges.", "The crystal comes out as a metal with its U, which suits insulators: a U favours moments, and an order of charges or orbitals that would open a gap can be missed."]}, "run_times": {"this_property": ["Our DFT code, r²SCAN+U single point with Bader charges (12 atoms, 800 k-points, spin-polarised): 38 s on 16 vCPUs (AMD EPYC)."]}}